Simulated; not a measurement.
{"formula": "Ir2ZrAl", "space_group": "I4/mmm", "property": "orbital make-up of the electronic states", "method": {"name": "r²SCAN, with Löwdin's projections of the states", "program": "our DFT code", "known_error": "In our tests on 61 crystals, our DFT code and VASP agreed within 0.05 eV on a centre and 1 point on a share nine times in ten, but another choice of orbitals often changes a share by 10 to 60% of itself, and typically moves a centre by 0.1 eV, or by 0.3 for an early metal's d and 0.7 for a metal's p."}, "notes": ["Our DFT code projects the states on free atoms' orbitals, made orthogonal by Löwdin's method, and our own script averages over energy, so counts and shares are approximate.", "A shell's centre is the mean energy of the middle 80% of its filled states, over all its element's atoms, and its marks are the means around their 10% and 90% points. Its count includes its share of the bonds, so a formally empty shell has one too.", "Energies are from the Fermi level, and states are counted down to −12 eV, or −17 for Zr 4d and Al 3p. A shell may have gaps between its marks, so its centre is a mean and needn't be a level. Weight in a distant band can pull a mark far out, and the centre too.", "Densities of states are of both spins, and are converged to about 5%, except beside narrow peaks and in dips. Those at the Fermi level are averaged over about 0.1 eV, so beside a steep edge they take in its tail.", "The rest of the states lies in shells that aren't named, such as most elements' outer s, or in no orbital, as between the atoms. Most metals' empty p shells aren't projected on, so their neighbours' counts and shares take in part of that weight.", "These states are calculated without spin–orbit coupling, which would split Ir 5d."], "values": {"filled_shells": {"Ir 5d": {"electrons_per_atom": 8.0, "centre_eV": -3.29, "lower_mark_eV": -5.3, "upper_mark_eV": -1.5}, "Zr 4d": {"electrons_per_atom": 3.0, "centre_eV": -3.67, "lower_mark_eV": -6.3, "upper_mark_eV": -1.2}, "Al 3p": {"electrons_per_atom": 2.3, "centre_eV": -4.14, "lower_mark_eV": -6.6, "upper_mark_eV": -1.1}}, "states_at_the_fermi_level_per_eV_per_atom": 0.2, "mean_states_per_eV_per_atom_in_ranges_from_the_fermi_level": {"−1.5 to 0 eV": 0.41, "−0.3 to 0 eV": 0.21, "0 to 0.3 eV": 0.2, "0 to 1.5 eV": 0.51}, "shares_at_the_fermi_level_percent": {"Ir 5d": 44, "Zr 4d": 24, "Al 3p": 18, "the rest": 14}, "states_at_the_fermi_level_per_eV_per_atom_of_its_element": {"Ir 5d": 0.17, "Zr 4d": 0.19, "Al 3p": 0.14}}, "structure": {"cell": {"a": 4.243, "c": 7.014}, "sites": [["Ir", "4d", 0, 0.5, 0.25], ["Zr", "2a", 0, 0, 0], ["Al", "2b", 0, 0, 0.5]], "relaxed_in": "r²SCAN", "starting_structure": "a calculated one from the Alexandria database"}, "ground_state": {"method": "r²SCAN", "program": "our DFT code", "energy_above_hull_meV_per_atom": 10, "magnetic_order": "none"}, "notes_on_the_results": {"notes": ["Within 1.5 eV of the Fermi level the density of states, per eV and atom and averaged over about 0.1 eV, is highest (1.53) at +1.25 eV. It stays above half of that from +1.12 to +1.43 eV. Within 1.5 eV of the Fermi level it is lowest (0.20) at +0.10 eV."]}, "run_times": {"this_property": ["Our DFT code, r²SCAN single point with density of states (4 atoms, 10×10×10 k-mesh, 19×19×19 k-mesh for the density of states): 25 s on 4 vCPUs (AMD EPYC)."]}}